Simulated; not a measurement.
{"formula": "Ba2Si3O8", "space_group": "P2_1", "property": "vacancy", "of": {"defect": "O vacancy", "site": ["O", "2a", 0.4986, 0.3592, 0.7136], "charge": 0}, "method": {"name": "r²SCAN supercell, relaxed in a fixed cell", "program": "dft", "known_error": "In 25 pure metals the vacancy's energy was 0.3 eV from the measured one on average and up to 1.1 eV off, and O's in twelve oxides 0.8 eV and up to 1.9; no alloy or metallic compound was checked, and of magnetic compounds only two oxides, whose O vacancies were 0.3 and 0.9 eV too high."}, "notes": ["It is in a supercell of 104 atoms that repeats every 9.4 Å.", "In the compound the chemical potential of O is at most its element's, and wherever it is lower, the vacancy costs less by as much.", "Only the neutral defect was calculated, though in a crystal with a gap a charged one may cost less.", "An element's sites are numbered in the order in which the structure lists them.", "The remaining notes are on the crystal's structure and ground state.", "The gap in r²SCAN is typically 20 to 30% too narrow, by our tests."], "structure": {"cell": {"a": 12.47, "b": 4.693, "c": 13.992, "beta": 93.49}, "sites": [["Ba", "2a", 0.0819, 0, 0.1107], ["Ba", "2a", 0.083, 0.9547, 0.6112], ["Ba", "2a", 0.356, 0.4678, 0.5308], ["Ba", "2a", 0.3568, 0.4554, 0.0329], ["Si", "2a", 0.1498, 0.0221, 0.3886], ["Si", "2a", 0.1506, 0.9311, 0.8884], ["Si", "2a", 0.2236, 0.4323, 0.7752], ["Si", "2a", 0.224, 0.5289, 0.2758], ["Si", "2a", 0.4715, 0.5256, 0.812], ["Si", "2a", 0.475, 0.5268, 0.3123], ["O", "2a", 0.0293, 0.9531, 0.4153], ["O", "2a", 0.0309, 0.0097, 0.9152], ["O", "2a", 0.1409, 0.6031, 0.8424], ["O", "2a", 0.1469, 0.356, 0.3475], ["O", "2a", 0.184, 0.8576, 0.2898], ["O", "2a", 0.1898, 0.1003, 0.7923], ["O", "2a", 0.213, 0.4494, 0.1659], ["O", "2a", 0.2135, 0.499, 0.6644], ["O", "2a", 0.2352, 0.9539, 0.9787], ["O", "2a", 0.2347, 0.9815, 0.4778], ["O", "2a", 0.3428, 0.49, 0.8272], ["O", "2a", 0.3457, 0.4971, 0.3253], ["O", "2a", 0.4649, 0.9468, 0.5886], ["O", "2a", 0.4657, 0.9443, 0.0901], ["O", "2a", 0.4962, 0.8587, 0.7855], ["O", "2a", 0.4986, 0.3592, 0.7136]], "relaxed_in": "r²SCAN", "starting_structure": "a calculated one from the Materials Project"}, "values": {"formation_energy_with_its_atom_put_in_its_element_eV": 5.47, "the_same_with_no_atom_moved_eV": 6.63, "element_as": "O₂ molecules", "change_of_net_moment_muB": 0.0}, "ground_state": {"method": "r²SCAN", "program": "dft", "energy_above_hull_meV_per_atom": 0, "magnetic_order": "none"}, "notes_on_the_results": {"notes": ["Of the sites that DFT relaxed, the cheapest is O16.", "Relaxing moves the nearest atoms: 2 Si by 0.23 Å inwards on average. The distances that shorten by 0.4 Å or more, to under 3.6 Å, are 1 Si–Si from 3.02 to 2.39 Å, 1 O–Si from 3.77 to 3.31 Å, 1 O–Si from 3.95 to 3.42 Å and 2 O–Si from 4.15 to 3.50 Å.", "The crystal's gap in r²SCAN is 5.20 eV, and the vacancy leaves no level deep in it, and no free electrons or holes. Its filled levels lie up to about 0.3 eV above the valence band, so any electrons that it frees lie there or lower.", "A learned potential (PET-OMat) gave DFT its first guesses. It also pushed the atoms around this vacancy to look for other minima, and the lowest that it reached in that way led DFT to the same energy as another starting structure. From the undistorted crystal, DFT reached the same energy. Also relaxed: O3 from a pushed guess, 0.02 eV higher (its largest move is O's 1.97 Å, its shortest new contact is O–Si at 1.64 Å and its highest filled level lies about 0.7 eV above the valence band); O6 from its first guess, 0.02 eV higher (its largest move is O's 0.64 Å, its shortest new contact is Si–Si at 2.41 Å and its highest filled level lies about 0.7 eV above the valence band); O5 from its first guess, 0.04 eV higher (its largest move is O's 0.55 Å, its shortest new contact is Si–Si at 2.40 Å and its highest filled level lies about 0.7 eV above the valence band); O3 from another pushed guess, 0.06 eV higher; O12, 0.10 eV higher; O4 from a pushed guess, 0.10 eV higher; O15, 0.11 eV higher; O4 from its first guess, 0.14 eV higher; O5 from a pushed guess, 0.14 eV higher; O3 from its first guess, 0.14 eV higher; O6 from a pushed guess, 0.14 eV higher; O11, 0.17 eV higher; and 8 more."]}, "run_times": {"this_property": ["The learned potential PET-OMat, relaxations of a supercell with a vacancy (103 atoms, 16 defect positions): 22 min on 16 vCPUs (AMD EPYC).", "r²SCAN relaxation in a fixed cell, 33 runs (4 k-points): from 36 s to 63 s (both of those: 103 atoms, 7 steps) on 16 vCPUs (AMD EPYC), summing to 27 min.", "r²SCAN single point, 93 runs: from 16 s (52 atoms, 24 k-points) to 68 s (103 atoms, 12 k-points) on 16 vCPUs (AMD EPYC), summing to 64 min.", "r²SCAN single point (52 atoms, 8 k-points): 27 s on 4 vCPUs (AMD EPYC).", "Together these used 30 vCPU-hours.", "Its runs, timed or not, include those on the perfect crystal, but not any shared ones behind its element's energy."]}}